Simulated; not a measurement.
{"formula": "Li4MnFe3O8", "space_group": "C2/m", "property": "magnetic ground state among collinear orders", "method": {"name": "r²SCAN+U (U = 1.7 eV on Mn and 2.5 eV on Fe)", "program": "dft", "known_error": "On oxides and halides with a U in our tests, it told rightly whether a magnet has a net moment or is an antiferromagnet in 158 of 184, missed measured ordered moments by 0.3 μB on average, and gave an order to 10 of 11 that really have none. Its competing phases and elements may have used any of our builds. Put on one zero, their energies agreed within 0.13 meV per atom in nine of ten, but about one magnetic run in fifty ended in another state."}, "notes": ["The moments are spins alone, and a site's is that within a sphere whose radius is about 0.4 of its atom's shortest bond.", "A label such as Fe1 counts that element's sites, in the structure's order.", "In our tests on oxides, the gap in r²SCAN with a U missed measured ones by 0.5 eV on average, and was about as often too wide as too narrow."], "caution": "Some of these results are doubtful; see the notes after them.", "structure": {"cell": {"a": 10.353, "b": 5.839, "c": 5.858, "beta": 124.31}, "sites": [["Li", "2a", 0, 0, 0], ["Li", "2b", 0, 0.5, 0], ["Li", "4f", 0.25, 0.25, 0.5], ["Mn", "2c", 0, 0, 0.5], ["Fe", "2d", 0, 0.5, 0.5], ["Fe", "4e", 0.25, 0.25, 0], ["O", "4i", 0.2577, 0, 0.7735], ["O", "4i", 0.2603, 0, 0.2517], ["O", "8j", 0.0078, 0.2401, 0.7386]], "relaxed_in": "r²SCAN+U (U = 1.7 eV on Mn and 2.5 eV on Fe)", "starting_structure": "a calculated one from the Materials Project"}, "values": {"magnetic_order": "antiferromagnetic", "kind_of_order_is_decided_in_this_method": true, "net_moment_μB_per_formula_unit": 0.0, "site_moments_μB": {"Mn": [3.35, -3.35], "Fe1": [3.98, -3.98], "Fe2": [3.97, -3.97], "O1": [0.19, -0.19], "O2": [0.32, -0.32], "O3": [0.21, -0.21]}, "list_of_orders": [{"order": "the ground state's order (spins opposed in all of the Fe1–Mn pairs at 2.92 Å, none of the Fe2–Fe2 pairs at 2.92 Å, all of the Fe2–Mn pairs at 2.98 Å, half at 5.10 Å and half of the Fe1–Mn pairs at 5.19 Å)", "energy_meV_per_magnetic_atom": -21}, {"order": "Fe opposed to Mn (spins opposed in all of the Fe1–Mn pairs at 2.92 Å, none of the Fe2–Fe2 pairs at 2.92 Å, all of the Fe2–Mn pairs at 2.98 Å, all at 5.10 Å and all of the Fe1–Mn pairs at 5.19 Å)", "energy_meV_per_magnetic_atom": -19.0}, {"order": "spins opposed in all of the Fe1–Mn pairs at 2.92 Å, none of the Fe2–Fe2 pairs at 2.92 Å, half of the Fe2–Mn pairs at 2.98 Å, half at 5.10 Å and half of the Fe1–Mn pairs at 5.19 Å", "energy_meV_per_magnetic_atom": -16.9}, {"order": "parallel spins", "energy_meV_per_magnetic_atom": 0}]}, "ground_state": {"method": "r²SCAN+U", "program": "dft", "energy_above_hull_meV_per_atom": 33}, "notes_on_the_results": {"notes": ["By their coarse meshes of k-points, the list's energies can be several meV off.", "Spins are opposed in all of the Fe1–Mn pairs at 2.92 Å and in none of the Fe2–Fe2 pairs at 2.92 Å.", "This is the lowest state found from 18 collinear starts. The list's distances and energies, per Mn or Fe atom, are from rougher runs with fewer k-points, on the structure relaxed from parallel spins. With the two compared states relaxed and with the full k-points, this state lies 21 meV per Mn or Fe atom below parallel spins. The list leaves out further states, from −16.4 up.", "The electrons with a U may settle in several states, and this is the lowest that a search found in this cell."]}}